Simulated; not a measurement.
{"material": "Cmc2₁ MoP₂(010) on P6₃/mmc V₂AlC(10-10)", "family": "joints between two conductors", "design": {"substrate": "V2AlC", "film": "MoP2", "fit": 1}, "method": "One abrupt interface between two stoichiometric slabs in vacuum, at 0 K, with the film strained to the substrate. Indices are on the axes of each space group's standard setting. Each crystal was relaxed beforehand in r²SCAN+rVV10 in VASP. The learned potential PET-MAD ranked its faces and endings, and with D3 chose the arrangement, and but for magnetic metals and some other magnets set the film's thinning and inner displacements and each slab's far face, which DFT holds as they are. r²SCAN+rVV10 in our DFT code (PAW, 480 eV, dipole correction) relaxed up to 6 Å on each side of the interface, and the same atoms of each slab alone, for up to three pairs of endings. The values are those of the pair with the highest work of separation less the cost of its two cuts, which is the potential's less what the bare slabs gain in DFT.", "check_against_measurements": {"summary": "The works were compared with published values for 30 pairs. The 6 pairs of solid elements, whose values rest on estimated surface energies, were 0.27 J/m² off (root mean square), but the 24 of a metal on a carbide, nitride or boride, mostly measured as liquid drops and then raised by 28% (the median by which the solid metals' calculated surface energies exceed their liquids' measured surface tensions), were 1.3 J/m² too high on average, and their differences hardly beat predicting none (1.15 against 1.26 J/m²). The work functions of 41 faces, nearly all of elements, were 0.31 eV off, and 0.11 eV too low on average. Works between other compounds, and the distance, are unchecked. About a fifth of the library was added after this comparison: most of its magnets, ordered alloys and semimetals, every crystal of over 24 atoms, and those with Pr, Nd or a noble gas.", "properties": {"work of separation": {"bar": "missed, with an error in a change of 1.18 J/m², against a bar of 0.45 and 1.44 for predicting no change", "least_change_taken_as_resolved": "1.45 J/m²"}, "contact potential": {"bar": "missed, with an error in a change of 0.41 eV, against a bar of 0.30 and 0.82 for predicting no change", "least_change_taken_as_resolved": "0.45 eV"}}}, "warnings": ["Nothing tests how far the two crystals would react in time, or whether this interface could be grown. Other faces, endings or oxygen contents can give very different values."], "substrate": {"formula": "V2AlC", "space_group": "P6_3/mmc", "lattice_lengths_A": [2.88, 2.88, 13.097], "face": "(10-10)", "cells_in_the_ending": 1, "outer_planes_before_relaxing": "Al, V₂ at 0.8 Å, C₂ at 1.7 Å, V₂Al at 2.5 Å", "on_the_relaxed_bare_face": "each element's outermost atom lies at a depth of 0.0 Å for Al, 0.9 Å for V and 1.4 Å for C", "bare_work_function_eV": 4.36}, "film": {"formula": "MoP2", "space_group": "Cmc2_1", "lattice_lengths_A": [3.156, 11.183, 4.99], "face": "(010)", "cells_in_the_ending": 1, "outer_planes_before_relaxing": "P, MoP at 1.3 Å", "on_the_relaxed_bare_face": "each element's outermost atom lies at a depth of 0.0 Å for P and 1.4 Å for Mo", "note": "The lattice lengths are the unstrained crystal's, and the bare levels the strained film's.", "bare_work_function_eV": 5.0}, "fit": "5 cells of MoP₂(010) on 2 of V₂AlC(10-10), with [10-1] along [1-210], in 75.4 Å² and 170 atoms; the film is strained by −0.5% and −3.7% in the plane and +1.1% along its normal", "values": {"work_of_separation_J_per_m2": 1.58, "shortest_distance_across_A": 2.28, "contact_potential_eV": 0.64}, "standard_errors": {}, "definitions": {"work_of_separation_J_per_m2": "The energy to part the interface into two relaxed slabs, with the film still strained.", "shortest_distance_across_A": "The shortest distance between an atom of the substrate and one of the film.", "contact_potential_eV": "The film's work function less the substrate's, on the bare faces that join."}, "search": ["the learned potential PET-MAD, with D3's dispersion, relaxed 32 placings, and has a work of separation of 1.90 J/m² for this one", "V₂AlC ends, before relaxing and in one cell of its face, in Al, V₂ at 0.8 Å, C₂ at 1.7 Å, V₂Al at 2.5 Å", "MoP₂ ends, before relaxing and in one cell of its face, in P, MoP at 1.3 Å"], "other_endings": [], "bonding": "shortest distance across 2.28 Å (P–V, the film's atom first); contacts within 1.17 times their covalent radii and 0.7 Å of both atoms' shortest: P–V 8.0 per nm² at 2.28–2.68 Å, P–Al 5.3 per nm² at 2.32–2.62 Å, Mo–Al 4.0 per nm² at 2.87–3.15 Å", "structure": {"cell_A": [[-5.759, 0.0, 0.0], [-2.88, -13.097, 0.0], [0.0, 0.0, 43.2]], "symbols": "Al V V C C V V Al V V Al C C V V Al V V Al C C V V Al V V Al C C V V Al V V Al C C V V Al Al V V C C V V Al V V Al C C V V Al V V Al C C V V Al V V Al C C V V Al V V Al C C V V Al P Mo P P Mo P P Mo P P Mo P P Mo P P Mo P P Mo P P Mo P P Mo P P Mo P P Mo P P Mo P P Mo P P Mo P P Mo P P Mo P P Mo P P Mo P P Mo P P Mo P P Mo P P Mo P P Mo P P Mo P P Mo P P Mo P P Mo P P Mo P P Mo P P Mo P", "substrate_atoms": 80, "positions_from_the_learned_potential_A": [[-5.76, -3.28, 6.74], [-4.31, -5.45, 7.55], [-4.31, -1.11, 7.55], [-5.76, -12.97, 8.06], [-5.76, -6.68, 8.06], [-4.32, -7.67, 9.01], [-4.32, -11.98, 9.0], [-4.32, -3.28, 9.07], [-5.76, -5.44, 9.81], [-5.76, -1.11, 9.82], [-5.76, -9.82, 9.81], [-4.32, -13.05, 10.65], [-4.32, -6.59, 10.65], [-5.76, -7.69, 11.5], [-5.76, -11.95, 11.5], [-5.76, -3.28, 11.49], [-4.32, -5.43, 12.28], [-4.32, -1.11, 12.28], [-4.32, -9.82, 12.29], [-2.88, 0.0, 13.13], [-5.76, -6.55, 13.13], [-4.31, -7.67, 13.98], [-4.32, -11.97, 13.98], [-4.32, -3.28, 13.96], [-5.75, -5.42, 14.76], [-5.77, -1.13, 14.76], [-5.77, -9.82, 14.71], [-1.45, -0.03, 15.62], [-4.29, -6.51, 15.63], [-2.87, -7.65, 16.52], [-2.9, -11.99, 16.49], [-2.87, -3.27, 16.4], [-4.25, -5.37, 17.27], [-4.37, -1.15, 17.24], [-4.39, -9.83, 17.07], [-2.98, -0.14, 18.1], [-5.7, -6.39, 18.07], [-4.28, -7.45, 19.06], [-4.39, -12.21, 18.9], [-5.61, -9.87, 19.53], [-2.88, -3.28, 6.74], [-1.43, -5.45, 7.55], [-1.43, -1.11, 7.55], [-2.88, -12.97, 8.06], [-2.88, -6.68, 8.06], [-7.2, -7.67, 9.01], [-7.2, -11.98, 9.0], [-1.44, -3.28, 9.07], [-2.88, -5.44, 9.81], [-2.88, -1.11, 9.82], [-2.88, -9.82, 9.81], [-7.2, -13.05, 10.65], [-7.2, -6.59, 10.65], [-2.88, -7.69, 11.5], [-2.88, -11.95, 11.5], [-2.88, -3.28, 11.49], [-1.44, -5.43, 12.28], [-1.44, -1.11, 12.28], [-7.2, -9.82, 12.29], [-5.76, 0.0, 13.13], [-2.88, -6.55, 13.13], [-7.2, -7.67, 13.97], [-7.21, -11.98, 13.97], [-1.44, -3.28, 13.96], [-2.87, -5.42, 14.76], [-2.89, -1.13, 14.76], [-2.87, -9.82, 14.75], [-4.34, -0.03, 15.61], [-7.19, -6.54, 15.62], [-5.72, -7.63, 16.45], [-5.78, -12.01, 16.45], [-5.77, -3.28, 16.41], [-1.43, -5.39, 17.22], [-1.47, -1.17, 17.25], [-7.12, -9.83, 17.1], [-5.79, -0.16, 18.16], [-2.84, -6.38, 18.23], [-7.09, -7.53, 18.88], [-7.28, -12.08, 18.9], [-2.9, -9.72, 19.14], [-1.91, -4.8, 36.46], [-2.16, -2.76, 35.04], [-6.33, -5.66, 34.99], [-2.58, -4.36, 33.28], [-5.92, -4.07, 33.05], [-5.59, -6.15, 31.8], [-0.97, -3.55, 30.75], [-3.04, -4.06, 29.51], [-5.45, -4.35, 29.25], [-3.43, -5.66, 27.68], [-6.78, -5.37, 27.41], [-4.71, -4.86, 26.17], [-1.86, -4.83, 25.12], [-2.16, -2.75, 23.84], [-6.33, -5.63, 23.65], [-2.63, -4.28, 21.87], [-1.94, -6.63, 21.93], [-5.71, -6.11, 20.52], [-3.64, -7.42, 36.46], [-3.88, -5.38, 35.04], [-2.3, -8.28, 34.99], [-4.31, -6.98, 33.28], [-1.88, -6.69, 33.05], [-7.32, -8.77, 31.8], [-2.7, -6.17, 30.75], [-4.77, -6.68, 29.51], [-7.18, -6.97, 29.25], [-5.16, -8.28, 27.68], [-2.75, -7.99, 27.41], [-6.44, -7.48, 26.17], [-3.59, -7.44, 25.14], [-3.91, -5.36, 23.85], [-2.3, -8.28, 23.68], [-4.35, -6.98, 21.99], [-3.65, -9.29, 21.91], [-7.38, -8.64, 20.83], [-5.37, -10.04, 36.46], [-5.61, -8.0, 35.04], [-4.03, -10.9, 34.99], [-6.04, -9.6, 33.28], [-3.61, -9.31, 33.05], [-3.29, -11.39, 31.8], [-4.43, -8.79, 30.75], [-6.49, -9.3, 29.51], [-3.14, -9.59, 29.25], [-6.89, -10.9, 27.68], [-4.48, -10.6, 27.41], [-2.41, -10.1, 26.17], [-5.29, -10.09, 25.14], [-5.64, -7.98, 23.9], [-4.0, -10.94, 23.66], [-6.0, -9.65, 22.12], [-5.31, -11.92, 21.83], [-3.2, -11.4, 20.72], [-7.1, -12.66, 36.46], [-7.34, -10.62, 35.04], [-2.88, -0.42, 34.99], [-7.76, -12.22, 33.28], [-5.34, -11.92, 33.05], [-2.14, -0.92, 31.8], [-6.15, -11.41, 30.75], [-8.22, -11.91, 29.51], [-4.87, -12.21, 29.25], [-5.74, -0.42, 27.68], [-3.32, -0.13, 27.41], [-4.14, -12.72, 26.17], [-7.0, -12.72, 25.12], [-7.36, -10.62, 23.9], [-2.83, -0.45, 23.63], [-7.65, -12.32, 22.09], [-4.12, -1.47, 21.82], [-2.13, -0.89, 20.49], [-5.95, -2.18, 36.46], [-0.43, -0.14, 35.04], [-4.6, -3.04, 34.99], [-0.85, -1.74, 33.28], [-4.19, -1.45, 33.05], [-3.87, -3.53, 31.8], [-5.0, -0.93, 30.75], [-1.31, -1.44, 29.51], [-3.72, -1.73, 29.25], [-1.7, -3.04, 27.68], [-5.05, -2.75, 27.41], [-2.99, -2.24, 26.17], [-5.87, -2.24, 25.12], [-0.42, -0.16, 23.88], [-4.58, -3.05, 23.61], [-0.77, -1.74, 21.94], [-5.92, -4.07, 21.84], [-4.0, -3.5, 20.35]], "relaxed_positions_A": [[-5.76, -3.28, 6.74], [-4.31, -5.45, 7.55], [-4.31, -1.11, 7.55], [-5.76, -12.97, 8.06], [-5.76, -6.68, 8.06], [-4.32, -7.67, 9.01], [-4.32, -11.98, 9.0], [-4.32, -3.28, 9.07], [-5.76, -5.44, 9.81], [-5.76, -1.11, 9.82], [-5.76, -9.82, 9.81], [-4.32, -13.05, 10.65], [-4.32, -6.59, 10.65], [-5.76, -7.69, 11.5], [-5.76, -11.95, 11.5], [-5.76, -3.28, 11.49], [-4.32, -5.43, 12.28], [-4.32, -1.11, 12.28], [-4.32, -9.82, 12.29], [-2.88, 0.0, 13.13], [-5.76, -6.55, 13.13], [-4.31, -7.67, 13.98], [-4.32, -11.97, 13.98], [-4.32, -3.28, 13.98], [-5.75, -5.42, 14.78], [-5.77, -1.13, 14.77], [-5.76, -9.83, 14.74], [-1.45, -0.02, 15.62], [-4.3, -6.53, 15.62], [-2.87, -7.66, 16.49], [-2.9, -11.99, 16.49], [-2.88, -3.27, 16.47], [-4.26, -5.42, 17.27], [-4.36, -1.13, 17.24], [-4.39, -9.83, 17.13], [-2.97, -0.14, 18.12], [-5.71, -6.41, 18.09], [-4.3, -7.47, 19.06], [-4.41, -12.22, 18.95], [-5.6, -9.88, 19.61], [-2.88, -3.28, 6.74], [-1.43, -5.45, 7.55], [-1.43, -1.11, 7.55], [-2.88, -12.97, 8.06], [-2.88, -6.68, 8.06], [-7.2, -7.67, 9.01], [-7.2, -11.98, 9.0], [-1.44, -3.28, 9.07], [-2.88, -5.44, 9.81], [-2.88, -1.11, 9.82], [-2.88, -9.82, 9.81], [-7.2, -13.05, 10.65], [-7.2, -6.59, 10.65], [-2.88, -7.69, 11.5], [-2.88, -11.95, 11.5], [-2.88, -3.28, 11.49], [-1.44, -5.43, 12.28], [-1.44, -1.11, 12.28], [-7.2, -9.82, 12.29], [-5.76, 0.0, 13.13], [-2.88, -6.55, 13.13], [-7.2, -7.68, 13.98], [-7.21, -11.97, 13.97], [-1.44, -3.28, 13.98], [-2.87, -5.42, 14.77], [-2.89, -1.13, 14.77], [-2.87, -9.82, 14.78], [-4.34, -0.01, 15.61], [-7.2, -6.55, 15.62], [-5.74, -7.65, 16.46], [-5.78, -12.01, 16.46], [-5.76, -3.29, 16.48], [-1.43, -5.43, 17.25], [-1.47, -1.13, 17.25], [-7.14, -9.84, 17.18], [-5.78, -0.16, 18.17], [-2.84, -6.41, 18.24], [-7.1, -7.58, 18.89], [-7.26, -12.07, 18.93], [-2.93, -9.69, 19.23], [-1.9, -4.79, 36.58], [-2.14, -2.75, 35.16], [-6.31, -5.65, 35.11], [-2.56, -4.34, 33.4], [-5.9, -4.05, 33.17], [-5.57, -6.14, 31.92], [-0.95, -3.54, 30.87], [-3.02, -4.04, 29.63], [-5.43, -4.34, 29.37], [-3.41, -5.65, 27.8], [-6.76, -5.35, 27.53], [-4.69, -4.85, 26.29], [-1.85, -4.82, 25.24], [-2.15, -2.74, 23.95], [-6.33, -5.61, 23.75], [-2.63, -4.25, 22.02], [-1.91, -6.61, 22.0], [-5.65, -6.1, 20.58], [-3.62, -7.41, 36.58], [-3.87, -5.37, 35.16], [-2.28, -8.27, 35.11], [-4.29, -6.96, 33.4], [-1.86, -6.67, 33.17], [-7.3, -8.76, 31.92], [-2.68, -6.16, 30.87], [-4.75, -6.66, 29.63], [-7.16, -6.95, 29.37], [-5.14, -8.27, 27.8], [-2.73, -7.97, 27.53], [-6.42, -7.47, 26.29], [-3.58, -7.43, 25.25], [-3.91, -5.34, 23.95], [-2.28, -8.25, 23.78], [-4.34, -6.95, 22.1], [-3.61, -9.27, 21.98], [-7.34, -8.61, 20.91], [-5.35, -10.03, 36.58], [-5.59, -7.99, 35.16], [-4.01, -10.89, 35.11], [-6.02, -9.58, 33.4], [-3.59, -9.29, 33.17], [-3.27, -11.38, 31.92], [-4.41, -8.77, 30.87], [-6.47, -9.28, 29.63], [-3.13, -9.57, 29.37], [-6.87, -10.88, 27.8], [-4.46, -10.59, 27.53], [-2.39, -10.09, 26.29], [-5.28, -10.07, 25.24], [-5.63, -7.96, 23.99], [-4.0, -10.91, 23.75], [-5.99, -9.63, 22.19], [-5.29, -11.92, 21.89], [-3.16, -11.4, 20.78], [-7.08, -12.65, 36.58], [-7.32, -10.61, 35.16], [-2.86, -0.41, 35.11], [-7.74, -12.2, 33.4], [-5.32, -11.91, 33.17], [-2.12, -0.9, 31.92], [-6.13, -11.39, 30.87], [-8.2, -11.9, 29.63], [-4.85, -12.19, 29.37], [-5.72, -0.41, 27.8], [-3.3, -0.11, 27.53], [-4.12, -12.7, 26.29], [-6.99, -12.71, 25.24], [-7.33, -10.61, 23.99], [-2.83, -0.43, 23.74], [-7.65, -12.3, 22.18], [-4.11, -1.48, 21.91], [-2.14, -0.91, 20.55], [-5.93, -2.17, 36.58], [-0.41, -0.13, 35.16], [-4.58, -3.03, 35.11], [-0.83, -1.73, 33.4], [-4.17, -1.43, 33.17], [-3.85, -3.52, 31.92], [-4.98, -0.92, 30.87], [-1.29, -1.42, 29.63], [-3.7, -1.72, 29.37], [-1.68, -3.03, 27.8], [-5.03, -2.73, 27.53], [-2.97, -2.23, 26.29], [-5.86, -2.22, 25.24], [-0.41, -0.14, 23.99], [-4.59, -3.02, 23.74], [-0.8, -1.7, 22.07], [-5.88, -4.05, 21.92], [-3.96, -3.51, 20.45]], "largest_force_eV_per_A": 0.036}, "run_times": ["structure search with the learned potential PET-MAD and D3 (170 atoms): 156 s on 16 vCPUs (Intel Xeon).", "r²SCAN+rVV10 relaxation of a slab in our DFT code, 3 runs (80 to 170 atoms): 83 to 568 s each on 16 vCPUs (AMD EPYC, Intel Xeon).", "r²SCAN+rVV10 single point of a slab in our DFT code (170 atoms): 191 s on 60 vCPUs (Intel Xeon).", "r²SCAN+rVV10 single point of a slab in our DFT code, 2 runs (80 to 90 atoms): 66 to 127 s each on 16 vCPUs (AMD EPYC, Intel Xeon)."]}